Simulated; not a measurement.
{"formula": "AgCd2(PO4)2", "space_group": "P-1", "property": "electric field gradients and quadrupole couplings", "method": {"name": "r²SCAN", "program": "dft", "known_error": "In our tests on 74 crystals, none a known magnet or with a U, 83 quadrupole couplings lay typically 10% from the measured ones, but small ones can be far off, and in four salts with nearly degenerate d orbitals Fe's Mössbauer splittings were mostly 1.6 to 3 times too large."}, "notes": ["The gradients are for atoms at rest. Vzz is the tensor's principal value of largest size. A coupling is the size of eQVzz/h, for the isotope's tabulated quadrupole moment Q (Stone, IAEA, INDC(NDS)-0833, 2021). A site's number counts its element's sites in the structure's order.", "The gradients are those of the magnetic state, whose order, uneven filling of the orbitals or slight distortion can give a site a gradient or an asymmetry that the structure's symmetry forbids. Where it makes a site's atoms differ, the largest is given. An NQR line leaves out the hyperfine field of that order, which would split it.", "The remaining notes are on the crystal's structure and ground state.", "r²SCAN can choose the wrong magnetic order, or give one to a crystal that really has none."], "caution": "Some of these results are doubtful; see the notes after them.", "values": {"sites": {"Ag": {"Vzz_1e21_V_per_m2": -1.6, "asymmetry": 0.92}, "Cd": {"Vzz_1e21_V_per_m2": 5.78, "asymmetry": 0.95}, "P": {"Vzz_1e21_V_per_m2": -1.64, "asymmetry": 0.47}, "O1": {"Vzz_1e21_V_per_m2": 7.94, "asymmetry": 0.65, "Vzz_axis": "towards a neighbouring P", "isotope": "17O", "quadrupole_coupling_size_MHz": 4.92, "highest_NQR_line_MHz": 1.38}, "O2": {"Vzz_1e21_V_per_m2": -9.9, "asymmetry": 0.78, "Vzz_axis": "at 88° to its shortest bond (to P)", "isotope": "17O", "quadrupole_coupling_size_MHz": 6.13, "highest_NQR_line_MHz": 1.68}, "O3": {"Vzz_1e21_V_per_m2": -9.23, "asymmetry": 0.73, "Vzz_axis": "at 90° to its shortest bond (to P)", "isotope": "17O", "quadrupole_coupling_size_MHz": 5.71, "highest_NQR_line_MHz": 1.58}, "O4": {"Vzz_1e21_V_per_m2": 8.63, "asymmetry": 0.59, "Vzz_axis": "towards a neighbouring P", "isotope": "17O", "quadrupole_coupling_size_MHz": 5.34, "highest_NQR_line_MHz": 1.51}}}, "structure": {"cell": {"a": 5.011, "b": 5.698, "c": 6.777, "alpha": 75.27, "beta": 85.8, "gamma": 68.2}, "sites": [["Ag", "1a", 0, 0, 0], ["Cd", "2i", 0.2951, 0.2737, 0.3121], ["P", "2i", 0.3666, 0.335, 0.7807], ["O", "2i", 0.1817, 0.6129, 0.6725], ["O", "2i", 0.2433, 0.2383, 0.9891], ["O", "2i", 0.3333, 0.6627, 0.1768], ["O", "2i", 0.3923, 0.1431, 0.6488]], "relaxed_in": "r²SCAN", "starting_structure": "a calculated one from the Open Quantum Materials Database"}, "ground_state": {"method": "r²SCAN", "program": "dft", "energy_above_hull_meV_per_atom": 3, "magnetic_order": "antiferromagnetic"}, "notes_on_the_results": {"notes": ["By Löwdin's projections, O2's p orbital along the axis of Vzz holds 1.86 electrons, and the two across it 1.65 each on average; O3's p orbital along the axis of Vzz holds 1.85 electrons, and the two across it 1.65 each on average; O4's p orbital along the axis of Vzz holds 1.59 electrons, and the two across it 1.81 each on average. These counts move charge from anions to cations, so they compare only between sites with like neighbours, and to about 0.03 electron. In our tests such counts followed large changes of a gradient, but not always those of about 10%.", "Where the asymmetry is near 1, Vzz's sign and axis say little.", "The remaining notes are on the crystal's structure and ground state.", "Without a U, the gap in r²SCAN of a compound with moments on an open d shell can be several times too narrow."]}, "run_times": {"this_property": ["r²SCAN single point with electric field gradients (26 atoms, 120 k-points, spin-polarised): 87 s on 16 vCPUs (Intel Xeon).", "r²SCAN single point (26 atoms, 120 k-points, spin-polarised): 2.0 min on 16 vCPUs (Intel Xeon).", "Together these used 55 vCPU-minutes."]}}